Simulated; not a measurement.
{"material": "amorphous SiO₂/largely crystalline HfO₂ with an oxide layer of 75% Zr and 25% P", "family": "dipole layers between amorphous silica and largely crystalline hafnia", "design": {"dopant": "P", "codopant": "Zr", "share": 75}, "added_cations_1e14_per_cm2": {"P": 1.81, "Zr": 5.44}, "method": "Learned potentials made this structure. NEP89 quenched the two films, and PET-MAD relaxed them, and then, with every mass set to 25 u, melted the middle of the stack at 5000 K, held it at 3200 K for 4.5 ps, cooled it to 1400 K in 9 ps and then to 100 K, and relaxed it. r²SCAN at 500 eV (PAW, Γ point, dipole correction) then relaxed it for up to 12 steps, towards 0.12 eV/Å. Atoms tagged 0 stayed where the potentials put them, and those tagged 2 moved as one body. The undoped stacks' and crystalline oxides' values were calculated beforehand in the DFT code, with the same PAW files. A threshold shift is the vacuum step of a blank, which is the same stack with a layer of HfO₂, less this stack's. In trials with P alone, no chain of bonds joined the silica to the hafnia in 3 of 16 cells. The shift of such a cell is that of two separate faces with the oxide between them, and not of a bonded gate stack.", "check_against_measurements": "This method missed its check: for six elements, differences between mean shifts were 0.32 V off, where 0.25 was allowed and predicting no change gives 0.44. That supports a large change's direction, and not its size. The other quantities are unchecked. No measured shift was compared for P. No measured shift was compared for Zr.", "limits": "There is no silicon channel, gate metal or fixed charge, and the layer was put at the interface by hand. The potentials have no explicit long-range electrostatics. PET-MAD's energies favour large dipoles more than r²SCAN's do, so it probably exaggerates differences between layers. The slab's free faces can set its gap. The melt's height is fixed by an assumed volume for each oxide, which the added thickness mostly repeats.", "note": "This is one small glass. Its step scatters from glass to glass by 0.6 to 1.2 V, depending on the layer, so only the mean of many is a prediction. A state's shares are as the DFT code divides it among the atoms, and another division would give other shares.", "zero_of_the_shifts": "The blank only adds HfO₂ to HfO₂, which should shift nothing, yet its vacuum step lies 0.26 ± 0.05 V from that of the stack with no layer, for an unknown cause. So the zero of these shifts is unsure by about that much, and those from the blank were mostly more negative than the measured ones. This layer's mean shift is negative from the blank and positive from the stack with no layer, so the calculation doesn't show which way it moves a threshold.", "threshold_shift_of_all_cells_V": {"mean": -0.114, "standard_error": 0.075, "cells": 125, "mean_from_the_stack_with_no_layer": 0.138}, "r2SCAN": {"vacuum_step_hafnia_less_silica_eV": -1.019, "slab_gap_eV": 4.362, "highest_filled_state_shares": {"Si": 0.0, "O": 0.94, "Hf": 0.04, "Zr": 0.02, "P": 0.0}, "lowest_empty_state_shares": {"Si": 0.01, "O": 0.33, "Hf": 0.14, "Zr": 0.52, "P": 0.0}, "threshold_shift_V": -1.003, "largest_force_left_eV_per_angstrom": 0.104, "dopants": {"P": {"effective_coordination_number": 3.97, "oxygen_bond_angstrom": 1.547, "share_of_its_oxygens_on_Si": 0.38, "share_of_its_oxygens_on_Hf": 0.25}, "Zr": {"effective_coordination_number": 4.89, "oxygen_bond_angstrom": 2.063, "share_of_its_oxygens_on_Si": 0.39, "share_of_its_oxygens_on_Hf": 0.54}}, "Si_O_Si_bridges": 41, "oxygens_on_one_Si": 14, "O_O_bonds": 0}, "structure_from_the_learned_potentials": {"cell_angstrom": [10.5, 10.5, 30.0], "elements": "Si O Si O Si O Si Si O O O Si O Si O O O Si O O O O Si O Si O O O O Si O O O O O O Si Si Si Si Si O O O O O Si O O O O O O O O O Si O O O Si Si O O O Si O Si O O Si Si O O Hf Hf O O Hf O Hf O O O O Hf Hf O Hf O Hf O O Hf O O O O O Hf O Hf O O O O Hf O O O O Hf O O Hf O O Hf Hf O O Hf O Hf Hf O Hf O O O Hf O O O Hf O O O O O O Hf Hf O Zr O Zr O O O P Zr O O O O O O Zr O O O P Zr O Zr O O O", "tags": "0101000011111101111111011001100100101110100001111000001000010100110100101212211221211221122211122111212111112212111122111222121212212212221212221111111111111111111111111", "positions_angstrom": [[3.743, 9.258, 7.582], [5.197, 3.321, 11.362], [0.996, 9.025, 6.741], [3.195, 1.609, 10.95], [5.669, 6.847, 7.748], [3.729, 0.395, 7.796], [1.188, 6.043, 6.421], [9.689, 3.949, 6.19], [8.822, 9.311, 13.146], [2.371, 0.02, 13.118], [7.379, 6.52, 16.634], [8.738, 1.238, 9.617], [1.732, 7.008, 10.28], [1.811, 5.389, 10.696], [6.398, 7.084, 9.173], [7.898, 6.769, 14.045], [5.146, 6.452, 14.89], [5.815, 6.602, 16.352], [0.411, 4.707, 10.194], [8.902, 10.445, 10.601], [5.94, 5.657, 12.513], [10.391, 3.408, 12.677], [3.985, 4.706, 6.543], [8.795, 1.335, 12.875], [0.818, 4.554, 13.397], [5.349, 4.508, 5.617], [6.988, 3.467, 7.451], [8.961, 2.536, 10.566], [4.372, 9.82, 11.662], [10.188, 5.199, 8.856], [9.614, 4.097, 7.817], [1.727, 5.37, 12.308], [8.946, 6.193, 9.14], [3.477, 3.138, 6.781], [2.999, 0.73, 15.509], [4.702, 2.614, 8.863], [6.425, 4.32, 11.71], [6.911, 6.968, 12.822], [3.987, 2.959, 10.335], [4.295, 1.884, 7.478], [8.986, 2.799, 12.177], [2.595, 9.152, 6.433], [4.532, 5.652, 7.793], [8.241, 4.316, 5.484], [0.747, 9.041, 8.351], [3.002, 4.308, 10.252], [2.101, 10.159, 14.713], [7.736, 7.148, 11.399], [2.504, 8.703, 15.349], [8.18, 1.117, 6.446], [0.695, 7.567, 6.074], [9.844, 1.242, 8.456], [0.072, 10.287, 6.252], [0.232, 5.026, 5.604], [1.819, 9.725, 10.737], [2.716, 5.594, 6.018], [6.854, 4.629, 6.299], [5.634, 1.477, 6.666], [7.288, 1.22, 8.857], [7.661, 3.659, 12.545], [9.772, 1.103, 6.804], [8.374, 10.444, 12.133], [5.046, 8.304, 7.246], [3.22, 8.6, 8.975], [7.061, 4.825, 10.303], [7.572, 6.334, 9.999], [6.85, 6.189, 6.809], [1.759, 8.533, 9.613], [0.929, 5.877, 8.032], [10.278, 2.436, 6.006], [2.891, 0.108, 11.601], [7.044, 1.832, 7.361], [7.108, 9.606, 15.726], [2.93, 3.152, 22.503], [1.49, 3.83, 16.513], [1.681, 6.644, 24.089], [5.784, 4.898, 24.513], [8.677, 0.585, 16.649], [2.825, 10.151, 20.22], [0.534, 4.894, 24.516], [1.681, 3.146, 24.089], [3.538, 3.19, 16.301], [8.179, 3.145, 22.503], [9.386, 8.462, 20.867], [8.11, 1.5, 18.873], [9.593, 8.394, 22.985], [6.931, 3.146, 24.09], [1.427, 6.724, 18.65], [2.591, 3.11, 20.24], [0.537, 8.394, 24.509], [4.343, 8.398, 22.985], [5.458, 10.148, 22.7], [10.302, 5.005, 16.968], [5.402, 8.319, 19.179], [2.573, 5.827, 16.239], [0.536, 1.396, 24.512], [8.178, 6.649, 22.503], [1.608, 1.314, 19.726], [9.401, 6.829, 18.926], [5.52, 1.542, 19.306], [2.977, 4.899, 24.461], [8.073, 6.856, 20.437], [0.207, 6.642, 22.7], [1.824, 3.954, 18.488], [4.118, 8.373, 20.801], [9.77, 10.011, 18.852], [8.174, 10.298, 20.287], [1.57, 8.44, 20.752], [0.209, 3.146, 22.699], [2.928, 10.145, 22.502], [3.926, 6.737, 18.872], [9.594, 4.894, 22.986], [1.415, 4.966, 20.685], [4.025, 4.914, 20.768], [0.288, 8.368, 19.228], [4.162, 3.009, 18.926], [8.228, 1.4, 24.461], [1.68, 10.144, 24.086], [0.089, 5.103, 19.07], [3.979, 1.417, 20.832], [6.717, 1.218, 20.825], [9.594, 1.397, 22.985], [5.786, 1.396, 24.515], [6.93, 6.647, 24.088], [8.233, 2.94, 20.389], [2.978, 8.396, 24.46], [2.646, 6.626, 20.448], [2.978, 1.398, 24.454], [6.902, 8.617, 20.486], [8.225, 4.897, 24.458], [4.343, 4.897, 22.986], [9.014, 4.972, 20.753], [8.229, 8.397, 24.461], [8.178, 10.148, 22.504], [5.106, 4.878, 18.979], [5.457, 3.147, 22.701], [2.928, 6.647, 22.503], [5.786, 8.399, 24.512], [9.449, 1.311, 20.948], [0.205, 10.145, 22.699], [6.419, 6.388, 19.412], [4.346, 1.396, 22.984], [6.932, 10.146, 24.09], [5.457, 6.648, 22.698], [4.654, 1.706, 15.4], [6.098, 1.156, 16.951], [4.018, 4.764, 15.038], [6.731, 10.432, 11.922], [5.909, 8.328, 12.963], [5.041, 7.89, 17.07], [5.541, 9.803, 12.693], [9.13, 6.264, 15.641], [7.037, 9.776, 18.272], [1.968, 3.963, 14.404], [5.073, 3.233, 14.265], [0.519, 10.399, 14.909], [0.541, 2.137, 16.744], [2.063, 9.189, 18.36], [2.828, 7.645, 17.03], [4.524, 10.224, 19.014], [10.332, 5.461, 14.251], [5.201, 5.159, 16.961], [7.23, 0.033, 16.925], [10.195, 1.437, 18.349], [5.218, 0.136, 13.905], [9.245, 9.645, 15.086], [9.872, 3.235, 19.192], [9.864, 8.039, 16.005], [6.551, 3.563, 19.467]]}, "structure_after_r2SCAN": {"cell_angstrom": [10.5, 10.5, 30.0], "elements": "Si O Si O Si O Si Si O O O Si O Si O O O Si O O O O Si O Si O O O O Si O O O O O O Si Si Si Si Si O O O O O Si O O O O O O O O O Si O O O Si Si O O O Si O Si O O Si Si O O Hf Hf O O Hf O Hf O O O O Hf Hf O Hf O Hf O O Hf O O O O O Hf O Hf O O O O Hf O O O O Hf O O Hf O O Hf Hf O O Hf O Hf Hf O Hf O O O Hf O O O Hf O O O O O O Hf Hf O Zr O Zr O O O P Zr O O O O O O Zr O O O P Zr O Zr O O O", "tags": "0101000011111101111111011001100100101110100001111000001000010100110100101212211221211221122211122111212111112212111122111222121212212212221212221111111111111111111111111", "positions_angstrom": [[3.743, 9.258, 7.582], [5.156, 3.341, 11.334], [0.996, 9.025, 6.741], [3.124, 1.657, 10.919], [5.669, 6.847, 7.748], [3.729, 0.395, 7.796], [1.188, 6.043, 6.421], [9.689, 3.949, 6.19], [8.684, 9.3, 13.092], [2.264, 0.069, 13.063], [7.16, 6.557, 16.537], [8.73, 1.246, 9.613], [1.715, 7.024, 10.275], [1.793, 5.407, 10.691], [6.398, 7.084, 9.173], [7.756, 6.872, 14.017], [4.934, 6.462, 14.78], [5.594, 6.646, 16.243], [0.404, 4.704, 10.19], [8.866, 10.454, 10.593], [5.883, 5.703, 12.434], [10.271, 3.459, 12.667], [3.985, 4.706, 6.543], [8.69, 1.346, 12.86], [0.67, 4.635, 13.36], [5.349, 4.508, 5.617], [6.988, 3.467, 7.451], [8.923, 2.548, 10.558], [4.279, 9.863, 11.58], [10.188, 5.199, 8.856], [9.614, 4.097, 7.817], [1.671, 5.382, 12.298], [8.946, 6.193, 9.14], [3.477, 3.138, 6.781], [2.784, 0.725, 15.477], [4.702, 2.614, 8.863], [6.371, 4.348, 11.676], [6.822, 7.026, 12.752], [3.952, 2.981, 10.315], [4.295, 1.884, 7.478], [8.894, 2.81, 12.167], [2.595, 9.152, 6.433], [4.532, 5.652, 7.793], [8.241, 4.316, 5.484], [0.747, 9.041, 8.351], [2.988, 4.343, 10.228], [1.911, 10.172, 14.636], [7.719, 7.168, 11.373], [2.272, 8.7, 15.237], [8.18, 1.117, 6.446], [0.695, 7.567, 6.074], [9.844, 1.242, 8.456], [0.072, 10.287, 6.252], [0.232, 5.026, 5.604], [1.762, 9.763, 10.688], [2.716, 5.594, 6.018], [6.854, 4.629, 6.299], [5.634, 1.477, 6.666], [7.288, 1.22, 8.857], [7.57, 3.668, 12.54], [9.772, 1.103, 6.804], [8.278, 10.462, 12.1], [5.046, 8.304, 7.246], [3.22, 8.6, 8.975], [7.054, 4.826, 10.282], [7.571, 6.333, 9.99], [6.85, 6.189, 6.809], [1.752, 8.541, 9.606], [0.929, 5.877, 8.032], [10.278, 2.436, 6.006], [2.808, 0.158, 11.559], [7.044, 1.832, 7.361], [6.916, 9.607, 15.606], [2.607, 3.216, 22.386], [1.256, 3.804, 16.451], [1.358, 6.708, 23.973], [5.461, 4.963, 24.397], [8.44, 0.603, 16.575], [2.525, 10.198, 20.08], [0.212, 4.959, 24.399], [1.359, 3.211, 23.973], [3.329, 3.194, 16.248], [7.856, 3.21, 22.387], [9.079, 8.509, 20.744], [7.725, 1.5, 18.784], [9.27, 8.458, 22.869], [6.608, 3.211, 23.973], [1.13, 6.762, 18.535], [2.306, 3.138, 20.15], [0.214, 8.459, 24.393], [4.021, 8.463, 22.868], [5.135, 10.212, 22.583], [10.079, 5.013, 16.85], [5.119, 8.367, 19.078], [2.343, 5.834, 16.183], [0.213, 1.461, 24.396], [7.855, 6.714, 22.386], [1.292, 1.368, 19.616], [9.104, 6.858, 18.811], [5.246, 1.607, 19.203], [2.654, 4.964, 24.345], [7.775, 6.902, 20.323], [-0.116, 6.707, 22.583], [1.52, 3.962, 18.422], [3.803, 8.423, 20.676], [9.479, 10.069, 18.775], [7.859, 10.34, 20.201], [1.252, 8.493, 20.63], [-0.114, 3.211, 22.582], [2.605, 10.21, 22.385], [3.627, 6.78, 18.753], [9.271, 4.959, 22.87], [1.089, 5.023, 20.583], [3.713, 4.98, 20.657], [-0.017, 8.414, 19.1], [3.872, 3.059, 18.83], [7.905, 1.464, 24.344], [1.357, 10.209, 23.97], [-0.218, 5.13, 18.974], [3.665, 1.467, 20.717], [6.393, 1.282, 20.757], [9.271, 1.461, 22.869], [5.463, 1.461, 24.398], [6.607, 6.712, 23.972], [7.898, 2.997, 20.283], [2.655, 8.461, 24.343], [2.336, 6.676, 20.334], [2.655, 1.463, 24.338], [6.595, 8.658, 20.393], [7.902, 4.962, 24.341], [4.021, 4.962, 22.87], [8.713, 5.018, 20.652], [7.906, 8.462, 24.345], [7.855, 10.212, 22.387], [4.802, 4.925, 18.875], [5.134, 3.211, 22.584], [2.606, 6.711, 22.386], [5.464, 8.464, 24.396], [9.135, 1.388, 20.816], [-0.118, 10.21, 22.583], [6.118, 6.43, 19.319], [4.023, 1.461, 22.867], [6.609, 10.211, 23.974], [5.134, 6.713, 22.582], [4.423, 1.728, 15.318], [5.862, 1.134, 16.836], [3.798, 4.784, 14.989], [6.638, 10.484, 11.871], [5.801, 8.366, 12.858], [4.788, 7.912, 16.961], [5.437, 9.848, 12.62], [8.955, 6.299, 15.607], [6.799, 9.722, 18.14], [1.759, 3.98, 14.378], [4.812, 3.262, 14.171], [0.324, 10.424, 14.782], [0.266, 2.142, 16.652], [1.785, 9.234, 18.254], [2.551, 7.653, 16.946], [4.264, 10.277, 18.908], [10.184, 5.608, 14.138], [4.984, 5.202, 16.863], [6.995, 0.02, 16.823], [9.868, 1.485, 18.254], [5.076, 0.155, 13.833], [9.07, 9.643, 15.034], [9.429, 3.315, 18.962], [9.694, 8.078, 16.031], [6.244, 3.615, 19.353]]}, "run_times": ["melt and quench of 2 cells with the learned potential PET-MAD, 64 runs (169 atoms): 2,249 to 5,240 s each on 4 vCPUs (AMD EPYC, Intel Xeon).", "r²SCAN relaxation, 126 runs (169 atoms): 118 to 813 s each on 16 vCPUs (AMD EPYC, Intel Xeon).", "HSE06 single point, 3 runs (169 atoms): 500 to 731 s each on 16 vCPUs (AMD EPYC)."]}